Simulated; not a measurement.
{"formula": "LaCeBr4", "space_group": "P2/m", "property": "band gap", "method": {"name": "HSE06, without phonons or spin–orbit coupling", "program": "dft", "known_error": "In our tests HSE06 left no gap in two magnets that are measured to have one of about 1 eV or more."}, "notes": ["The calculation keeps the crystal's symmetry, so it could miss a gap that needs orbitals or charges to order, or atoms to pair.", "The remaining notes are on the crystal's structure and ground state.", "r²SCAN leaves the 4f electron of trivalent Ce at the Fermi level, which can make an insulator a metal. A partly filled 4f shell has several states in r²SCAN, and a calculation can end in one that is up to 0.1 eV per atom above the lowest.", "Without a U, r²SCAN+rVV10 can turn an insulating oxide or halide with moments into a metal.", "r²SCAN+rVV10 can give a metal moments that are too large, or that the real one lacks, and can choose the wrong order."], "caution": "The crystal's structure or ground state is in some doubt; see the notes after the results.", "structure": {"cell": {"a": 7.166, "b": 4.018, "c": 7.256, "beta": 108.81}, "sites": [["La", "1a", 0, 0, 0], ["Ce", "1e", 0.5, 0.5, 0], ["Br", "2m", 0.2407, 0, 0.7254], ["Br", "2n", 0.2643, 0.5, 0.2765]], "relaxed_in": "r²SCAN+rVV10", "starting_structure": "a calculated one from the Alexandria database"}, "values": {"band_gap_eV": 0.0}, "ground_state": {"method": "r²SCAN+rVV10", "program": "dft", "energy_above_hull_meV_per_atom": 104, "band_gap_eV": 0.0, "magnetic_order": "ferromagnetic", "kind_of_order_is_decided_in_this_method": false}, "notes_on_the_results": {"notes": ["Neither spin has a gap at the Fermi level in HSE06.", "The remaining notes are on the crystal's structure and ground state.", "The magnetic order is undecided, since the runs disagree on how the lowest states rank."]}, "run_times": {"this_property": ["HSE06 single point with band energies (6 atoms, 80 k-points, bands at 10 k-points, spin-polarised): 19 min on 16 vCPUs (AMD EPYC).", "PBEsol+U single point, 2 runs (6 atoms, 12 k-points, spin-polarised): 11 to 74 s each on 4 vCPUs (Intel Xeon).", "PBEsol+U search for the lowest filling of the orbitals (6 atoms, 12 k-points, spin-polarised, light settings): 59 s on 4 vCPUs (Intel Xeon).", "HSE06 single point with band energies, with its SCF unconverged, 2 runs (6 atoms, 80 k-points, bands at 10 k-points, spin-polarised): 2.4 to 5.4 min each on 16 vCPUs.", "Together these used 7.4 vCPU-hours."]}}